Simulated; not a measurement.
{"formula": "K4RaH6", "space_group": "Cmcm", "property": "electric field gradients and quadrupole couplings", "method": {"name": "r²SCAN", "program": "dft", "known_error": "In our tests on 74 crystals, 83 quadrupole couplings of various elements lay typically 10% from the measured ones, and within 25% four times in five, though small ones can be far off."}, "notes": ["The gradients are for atoms at rest. Vzz is the tensor's principal value of largest size. A coupling is the size of eQVzz/h, for the isotope's tabulated quadrupole moment Q (Stone, IAEA, INDC(NDS)-0833, 2021). A site's number counts its element's sites in the structure's order.", "We haven't compared a gradient at Ra with measurement, so the known error doesn't cover it.", "Our tests had no ²H.", "The values leave out spin–orbit coupling.", "The remaining notes are on the crystal's structure and ground state.", "Nearly all the compounds of Ra from which the hull is built are copies of like elements' compounds, so a missing competing phase is likelier than usual.", "The gap in r²SCAN is typically 20 to 30% too narrow, by our tests."], "structure": {"cell": {"a": 3.988, "b": 13.189, "c": 19.064}, "sites": [["K", "8f", 0, 0.0906, 0.1346], ["K", "8f", 0, 0.3615, 0.0433], ["Ra", "4c", 0, 0.834, 0.25], ["H", "4a", 0, 0, 0], ["H", "4c", 0, 0.196, 0.25], ["H", "8f", 0, 0.2671, 0.5969], ["H", "8f", 0, 0.4404, 0.1706]], "relaxed_in": "r²SCAN", "starting_structure": "a guess, made by putting other elements into another crystal's structure, with its cell estimated from like compounds, by learned potentials and a fit to DFT's volumes"}, "values": {"sites": {"K1": {"Vzz_1e21_V_per_m2": -1.58, "asymmetry": 0.37, "Vzz_axis": "at 15° to the line to its nearest atom, an H", "isotope": "39K", "quadrupole_coupling_size_MHz": 2.31, "highest_NQR_line_MHz": 1.18}, "K2": {"Vzz_1e21_V_per_m2": -0.62, "asymmetry": 0.71, "Vzz_axis": "at 36° to the line to its nearest atom, an H", "isotope": "39K", "quadrupole_coupling_size_MHz": 0.898, "highest_NQR_line_MHz": 0.485}, "Ra": {"Vzz_1e21_V_per_m2": -12.5, "asymmetry": 0.25}, "H1": {"Vzz_1e21_V_per_m2": 0.0}, "H2": {"Vzz_1e21_V_per_m2": -0.041, "asymmetry": 0.65, "isotope": "2H", "quadrupole_coupling_size_MHz": 0.0028, "highest_NQR_line_MHz": 0.0026}, "H3": {"Vzz_1e21_V_per_m2": -0.029, "asymmetry": 0.09, "isotope": "2H", "quadrupole_coupling_size_MHz": 0.002, "highest_NQR_line_MHz": 0.0016}, "H4": {"Vzz_1e21_V_per_m2": -0.068, "asymmetry": 0.2, "isotope": "2H", "quadrupole_coupling_size_MHz": 0.0047, "highest_NQR_line_MHz": 0.0038}}}, "ground_state": {"method": "r²SCAN", "program": "dft", "energy_above_hull_meV_per_atom": 36, "magnetic_order": "none"}, "notes_on_the_results": {"notes": ["At H1, Vzz is under 0.005 in size, and is counted as zero."]}, "run_times": {"this_property": ["r²SCAN single point with electric field gradients (22 atoms, 80 k-points): 12 s on 4 vCPUs (AMD EPYC)."]}}